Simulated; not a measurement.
{"material": "amorphous Be₀.₈Al₀.₂O₁.₁ on GaN", "family": "amorphous insulators on GaN and silicon carbide", "design": {"channel": "GaN", "host": "Be", "guest": "Al", "share": 0.2, "nitrogen": 0}, "what": "one periodic stack of amorphous Be₀.₈Al₀.₂O₁.₁ and GaN(0001), with two interfaces", "formula": "Al14Be56Ga120H18N120O86", "method": "Quenched from the melt with the learned potential PET-MAD, and partly relaxed in r²SCAN with the channel's inner planes held. The barriers use this stack's line-up, HSE06 edges for the channel, and dielectric-dependent PBE0 edges for the vibrating glass. The channel is two mirrored halves, whose backs are capped with hydrogen and face each other across a gap.", "check_against_measurements": {"summary": "Barriers for holes were compared with 18 photoemission values from three groups, mostly of simple oxides on GaN. A change of insulator within one group's values was 0.63 eV off, against 1.03 eV for predicting no change, but among the metal oxides alone it was hardly better than predicting no change. Barriers for electrons failed the same check (1.6 eV off, no better than no change), and oxynitrides, the interface's own dipole and the other properties are unchecked.", "properties": {"barrier for holes": {"bar": "missed, with an error in a change of 0.63 eV, where 0.5 was allowed and predicting no change gives 1.03", "least_change_taken_as_resolved": "0.65 eV"}}, "failed": {"barrier for electrons": "an error in a change of 1.63 eV, against a bar of 0.50 and 1.60 for predicting no change"}}, "known_limit": "Against 12 measured cases on GaN and SiC, ten of this method's conduction edges were within about 0.8 eV, as often high as low. MgO's was about 3 eV too low, and that of an oxide of Al and Ti 1.5 eV too high. So a change in the barrier for electrons between insulators was no better than predicting none.", "caveats": ["By our own rule, a cell is partly crystallised if its cations' strongest Bragg peak is over half a perfect crystal's. Glassy ones have 0.15 to 0.4 of it, and some lie between.", "The hybrid's gaps of these glasses can miss those of real films by about 2 eV either way. Silica's is 9.9 eV against a measured 8.9 (Afanas'ev and Stesmans, 2000), and MgO's barriers on GaN are 2.3 eV for holes and 0.1 for electrons, against a measured 1.2 and 2.8 (Supardan and colleagues, 2019)."], "quench_ps": 14.4, "partly_crystallised": false, "strongest_bragg_peak_of_the_cations": 0.131, "barriers_ev": {"electrons": 2.82, "holes": 2.025}, "r2scan_gap_at_one_k_point_ev": 2.416, "largest_force_left_ev_angstrom": 0.133, "structure_from_learned_potential": {"lattice_angstrom": [[9.567, 5.524, 0.0], [-9.567, 5.524, 0.0], [0.0, 0.0, 44.439]], "sites_fractional": [["Ga", 0.0028, 0.4945, 0.634], ["Ga", 0.1779, 0.8344, 0.6308], ["Ga", 0.0023, 0.0029, 0.6319], ["Ga", 0.175, 0.3305, 0.6312], ["Ga", 0.329, 0.6581, 0.6321], ["Ga", 0.3329, 0.1615, 0.631], ["Ga", 0.5067, 0.4957, 0.6301], ["Ga", 0.6676, 0.8265, 0.6301], ["Ga", 0.5066, 0.0007, 0.6307], ["Ga", 0.6663, 0.3304, 0.6304], ["Ga", 0.8464, 0.6701, 0.6309], ["Ga", 0.8357, 0.1711, 0.6285], ["N", 0.1638, 0.6605, 0.6168], ["N", 0.3404, 0.0002, 0.6161], ["N", 0.1679, 0.1635, 0.6158], ["N", 0.341, 0.4989, 0.6168], ["N", 0.4987, 0.8275, 0.6183], ["N", 0.4992, 0.3275, 0.616], ["N", 0.6742, 0.6639, 0.6161], ["N", 0.8324, 0.9986, 0.6174], ["N", 0.6691, 0.1666, 0.6152], ["N", 0.8376, 0.4973, 0.6181], ["N", 0.011, 0.8398, 0.6178], ["N", 0.0081, 0.3341, 0.6173], ["Ga", 0.1658, 0.6654, 0.5732], ["Ga", 0.3341, 0.0003, 0.5727], ["Ga", 0.1668, 0.1663, 0.5727], ["Ga", 0.3343, 0.4999, 0.573], ["Ga", 0.4992, 0.8322, 0.5734], ["Ga", 0.4994, 0.3322, 0.5725], ["Ga", 0.6675, 0.6659, 0.5726], ["Ga", 0.8335, 0.9997, 0.5729], ["Ga", 0.6663, 0.1665, 0.572], ["Ga", 0.8344, 0.4995, 0.5735], ["Ga", 0.0019, 0.8347, 0.5733], ["Ga", 0.0021, 0.3348, 0.5731], ["N", 0.0, 0.5, 0.5585], ["N", 0.1667, 0.8333, 0.5585], ["N", 0.0, 0.0, 0.5585], ["N", 0.1667, 0.3333, 0.5585], ["N", 0.3333, 0.6667, 0.5585], ["N", 0.3333, 0.1667, 0.5585], ["N", 0.5, 0.5, 0.5585], ["N", 0.6667, 0.8333, 0.5585], ["N", 0.5, 0.0, 0.5585], ["N", 0.6667, 0.3333, 0.5585], ["N", 0.8333, 0.6667, 0.5585], ["N", 0.8333, 0.1667, 0.5585], ["Ga", 0.0, 0.5, 0.5145], ["Ga", 0.1667, 0.8333, 0.5145], ["Ga", 0.0, 0.0, 0.5145], ["Ga", 0.1667, 0.3333, 0.5145], ["Ga", 0.3333, 0.6667, 0.5145], ["Ga", 0.3333, 0.1667, 0.5145], ["Ga", 0.5, 0.5, 0.5145], ["Ga", 0.6667, 0.8333, 0.5145], ["Ga", 0.5, 0.0, 0.5145], ["Ga", 0.6667, 0.3333, 0.5145], ["Ga", 0.8333, 0.6667, 0.5145], ["Ga", 0.8333, 0.1667, 0.5145], ["N", 0.1667, 0.6667, 0.5001], ["N", 0.3333, 1.0, 0.5001], ["N", 0.1667, 0.1667, 0.5001], ["N", 0.3333, 0.5, 0.5001], ["N", 0.5, 0.8333, 0.5001], ["N", 0.5, 0.3333, 0.5001], ["N", 0.6667, 0.6667, 0.5001], ["N", 0.8333, 1.0, 0.5001], ["N", 0.6667, 0.1667, 0.5001], ["N", 0.8333, 0.5, 0.5001], ["N", 0.0, 0.8333, 0.5001], ["N", 1.0, 0.3333, 0.5001], ["Ga", 0.1667, 0.6667, 0.456], ["Ga", 0.3333, 1.0, 0.456], ["Ga", 0.1667, 0.1667, 0.456], ["Ga", 0.3333, 0.5, 0.456], ["Ga", 0.5, 0.8333, 0.456], ["Ga", 0.5, 0.3333, 0.456], ["Ga", 0.6667, 0.6667, 0.456], ["Ga", 0.8333, 1.0, 0.456], ["Ga", 0.6667, 0.1667, 0.456], ["Ga", 0.8333, 0.5, 0.456], ["Ga", 0.0, 0.8333, 0.456], ["Ga", 1.0, 0.3333, 0.456], ["N", 0.0, 0.5, 0.4416], ["N", 0.1667, 0.8333, 0.4416], ["N", 0.0, 0.0, 0.4416], ["N", 0.1667, 0.3333, 0.4416], ["N", 0.3333, 0.6667, 0.4416], ["N", 0.3333, 0.1667, 0.4416], ["N", 0.5, 0.5, 0.4416], ["N", 0.6667, 0.8333, 0.4416], ["N", 0.5, 0.0, 0.4416], ["N", 0.6667, 0.3333, 0.4416], ["N", 0.8333, 0.6667, 0.4416], ["N", 0.8333, 0.1667, 0.4416], ["Ga", 0.0, 0.5, 0.3976], ["Ga", 0.1667, 0.8333, 0.3976], ["Ga", 0.0, 0.0, 0.3976], ["Ga", 0.1667, 0.3333, 0.3976], ["Ga", 0.3333, 0.6667, 0.3976], ["Ga", 0.3333, 0.1667, 0.3976], ["Ga", 0.5, 0.5, 0.3976], ["Ga", 0.6667, 0.8333, 0.3976], ["Ga", 0.5, 0.0, 0.3976], ["Ga", 0.6667, 0.3333, 0.3976], ["Ga", 0.8333, 0.6667, 0.3976], ["Ga", 0.8333, 0.1667, 0.3976], ["N", 0.1667, 0.6667, 0.3832], ["N", 0.3333, 1.0, 0.3832], ["N", 0.1667, 0.1667, 0.3832], ["N", 0.3333, 0.5, 0.3832], ["N", 0.5, 0.8333, 0.3832], ["N", 0.5, 0.3333, 0.3832], ["N", 0.6667, 0.6667, 0.3832], ["N", 0.8333, 1.0, 0.3832], ["N", 0.6667, 0.1667, 0.3832], ["N", 0.8333, 0.5, 0.3832], ["N", 0.0, 0.8333, 0.3832], ["N", 1.0, 0.3333, 0.3832], ["H", 0.3333, 1.0, 0.3602], ["H", 0.1667, 0.1667, 0.3602], ["H", 0.3333, 0.5, 0.3602], ["H", 0.5, 0.8333, 0.3602], ["H", 0.6667, 0.6667, 0.3602], ["H", 0.6667, 0.1667, 0.3602], ["H", 0.8333, 0.5, 0.3602], ["H", 0.0, 0.8333, 0.3602], ["H", 1.0, 0.3333, 0.3602], ["Ga", 0.0003, 0.5021, 0.0012], ["Ga", 0.1615, 0.8325, 0.0001], ["Ga", 0.9967, 0.997, 0.0035], ["Ga", 0.1642, 0.3341, 0.9999], ["Ga", 0.336, 0.6673, 0.9975], ["Ga", 0.3302, 0.1763, 0.9976], ["Ga", 0.5061, 0.5038, 0.9971], ["Ga", 0.6612, 0.8315, 0.0026], ["Ga", 0.4985, 0.9983, 0.0013], ["Ga", 0.6548, 0.3273, 0.9986], ["Ga", 0.8316, 0.6697, 0.9987], ["Ga", 0.8308, 0.1684, 0.0026], ["N", 0.1707, 0.6691, 0.0139], ["N", 0.33, 0.005, 0.0119], ["N", 0.1625, 0.1674, 0.0146], ["N", 0.3355, 0.5003, 0.0122], ["N", 0.495, 0.831, 0.0156], ["N", 0.4964, 0.336, 0.0145], ["N", 0.6659, 0.6672, 0.0148], ["N", 0.8295, 0.9997, 0.0159], ["N", 0.6638, 0.1682, 0.015], ["N", 0.8274, 0.4977, 0.0119], ["N", 0.9966, 0.8305, 0.0162], ["N", 0.9992, 0.3355, 0.015], ["Ga", 0.1683, 0.6674, 0.058], ["Ga", 0.3324, 0.0013, 0.0574], ["Ga", 0.1671, 0.1673, 0.0585], ["Ga", 0.3349, 0.5008, 0.0572], ["Ga", 0.4987, 0.8325, 0.0589], ["Ga", 0.4994, 0.334, 0.0579], ["Ga", 0.6664, 0.6659, 0.0584], ["Ga", 0.8327, 0.9997, 0.0593], ["Ga", 0.6661, 0.1674, 0.0587], ["Ga", 0.8317, 0.4995, 0.0574], ["Ga", 0.9993, 0.8322, 0.0592], ["Ga", 0.0005, 0.3338, 0.0588], ["N", 0.0, 0.5, 0.0728], ["N", 0.1667, 0.8333, 0.0728], ["N", 0.0, 0.0, 0.0728], ["N", 0.1667, 0.3333, 0.0728], ["N", 0.3333, 0.6667, 0.0728], ["N", 0.3333, 0.1667, 0.0728], ["N", 0.5, 0.5, 0.0728], ["N", 0.6667, 0.8333, 0.0728], ["N", 0.5, 0.0, 0.0728], ["N", 0.6667, 0.3333, 0.0728], ["N", 0.8333, 0.6667, 0.0728], ["N", 0.8333, 0.1667, 0.0728], ["Ga", 0.0, 0.5, 0.1169], ["Ga", 0.1667, 0.8333, 0.1169], ["Ga", 0.0, 0.0, 0.1169], ["Ga", 0.1667, 0.3333, 0.1169], ["Ga", 0.3333, 0.6667, 0.1169], ["Ga", 0.3333, 0.1667, 0.1169], ["Ga", 0.5, 0.5, 0.1169], ["Ga", 0.6667, 0.8333, 0.1169], ["Ga", 0.5, 0.0, 0.1169], ["Ga", 0.6667, 0.3333, 0.1169], ["Ga", 0.8333, 0.6667, 0.1169], ["Ga", 0.8333, 0.1667, 0.1169], ["N", 0.1667, 0.6667, 0.1313], ["N", 0.3333, 1.0, 0.1313], ["N", 0.1667, 0.1667, 0.1313], ["N", 0.3333, 0.5, 0.1313], ["N", 0.5, 0.8333, 0.1313], ["N", 0.5, 0.3333, 0.1313], ["N", 0.6667, 0.6667, 0.1313], ["N", 0.8333, 1.0, 0.1313], ["N", 0.6667, 0.1667, 0.1313], ["N", 0.8333, 0.5, 0.1313], ["N", 0.0, 0.8333, 0.1313], ["N", 1.0, 0.3333, 0.1313], ["Ga", 0.1667, 0.6667, 0.1753], ["Ga", 0.3333, 1.0, 0.1753], ["Ga", 0.1667, 0.1667, 0.1753], ["Ga", 0.3333, 0.5, 0.1753], ["Ga", 0.5, 0.8333, 0.1753], ["Ga", 0.5, 0.3333, 0.1753], ["Ga", 0.6667, 0.6667, 0.1753], ["Ga", 0.8333, 1.0, 0.1753], ["Ga", 0.6667, 0.1667, 0.1753], ["Ga", 0.8333, 0.5, 0.1753], ["Ga", 0.0, 0.8333, 0.1753], ["Ga", 1.0, 0.3333, 0.1753], ["N", 0.0, 0.5, 0.1897], ["N", 0.1667, 0.8333, 0.1897], ["N", 0.0, 0.0, 0.1897], ["N", 0.1667, 0.3333, 0.1897], ["N", 0.3333, 0.6667, 0.1897], ["N", 0.3333, 0.1667, 0.1897], ["N", 0.5, 0.5, 0.1897], ["N", 0.6667, 0.8333, 0.1897], ["N", 0.5, 0.0, 0.1897], ["N", 0.6667, 0.3333, 0.1897], ["N", 0.8333, 0.6667, 0.1897], ["N", 0.8333, 0.1667, 0.1897], ["Ga", 0.0, 0.5, 0.2338], ["Ga", 0.1667, 0.8333, 0.2338], ["Ga", 0.0, 0.0, 0.2338], ["Ga", 0.1667, 0.3333, 0.2338], ["Ga", 0.3333, 0.6667, 0.2338], ["Ga", 0.3333, 0.1667, 0.2338], ["Ga", 0.5, 0.5, 0.2338], ["Ga", 0.6667, 0.8333, 0.2338], ["Ga", 0.5, 0.0, 0.2338], ["Ga", 0.6667, 0.3333, 0.2338], ["Ga", 0.8333, 0.6667, 0.2338], ["Ga", 0.8333, 0.1667, 0.2338], ["N", 0.1667, 0.6667, 0.2482], ["N", 0.3333, 1.0, 0.2482], ["N", 0.1667, 0.1667, 0.2482], ["N", 0.3333, 0.5, 0.2482], ["N", 0.5, 0.8333, 0.2482], ["N", 0.5, 0.3333, 0.2482], ["N", 0.6667, 0.6667, 0.2482], ["N", 0.8333, 1.0, 0.2482], ["N", 0.6667, 0.1667, 0.2482], ["N", 0.8333, 0.5, 0.2482], ["N", 0.0, 0.8333, 0.2482], ["N", 1.0, 0.3333, 0.2482], ["H", 0.3333, 1.0, 0.2711], ["H", 0.1667, 0.1667, 0.2711], ["H", 0.3333, 0.5, 0.2711], ["H", 0.5, 0.8333, 0.2711], ["H", 0.6667, 0.6667, 0.2711], ["H", 0.6667, 0.1667, 0.2711], ["H", 0.8333, 0.5, 0.2711], ["H", 0.0, 0.8333, 0.2711], ["H", 1.0, 0.3333, 0.2711], ["Be", 0.3364, 0.8884, 0.7387], ["O", 0.115, 0.3683, 0.7685], ["O", 0.2031, 0.322, 0.6721], ["Be", 0.5134, 0.8431, 0.9468], ["O", 0.1993, 0.5342, 0.9117], ["O", 0.4046, 0.6451, 0.7666], ["O", 0.2759, 0.6011, 0.6714], ["Be", 0.7649, 0.3357, 0.7442], ["Be", 0.0371, 0.6719, 0.8489], ["Be", 0.6447, 0.1707, 0.6854], ["O", 0.8397, 0.6541, 0.7798], ["Be", 0.2582, 0.4646, 0.6876], ["O", 0.9339, 0.3629, 0.8057], ["Be", 0.0335, 0.4413, 0.7795], ["O", 0.55, 0.4896, 0.671], ["Be", 0.3475, 0.6032, 0.9255], ["O", 0.2048, 0.0778, 0.7839], ["Be", 0.9651, 0.0142, 0.8381], ["Be", 0.3726, 0.6487, 0.7276], ["O", 0.9252, 0.8398, 0.7294], ["Be", 0.9865, 0.841, 0.9482], ["Al", 0.5469, 0.124, 0.9373], ["O", 0.1089, 0.163, 0.9129], ["Be", 0.3257, 0.2365, 0.793], ["Be", 0.7008, 0.5075, 0.7839], ["Be", 0.0526, 0.0447, 0.7946], ["O", 0.9374, 0.3138, 0.9112], ["Be", 0.6939, 0.6593, 0.9419], ["O", 0.5624, 0.5128, 0.9565], ["O", 0.2454, 0.0997, 0.8753], ["O", 0.469, 0.2867, 0.7155], ["O", 0.0554, 0.658, 0.9109], ["O", 0.5794, 0.2707, 0.9593], ["Be", 0.292, 0.6416, 0.7869], ["O", 0.7125, 0.9936, 0.8169], ["Be", 0.337, 0.1588, 0.8461], ["Be", 0.2537, 0.4124, 0.7509], ["O", 0.3179, 0.6635, 0.8212], ["Be", 0.1745, 0.1669, 0.6837], ["O", 0.5162, 0.8521, 0.9105], ["Be", 0.113, 0.0438, 0.8935], ["Al", 0.7682, 0.7174, 0.7515], ["Be", 0.4885, 0.344, 0.945], ["O", 0.3804, 0.6882, 0.9563], ["O", 0.1813, 0.1073, 0.7196], ["O", 0.2983, 0.1409, 0.6715], ["O", 0.8064, 0.135, 0.7695], ["Be", 0.3367, 0.1293, 0.7073], ["Be", 0.0327, 0.9884, 0.7321], ["O", 0.0279, 0.5158, 0.9598], ["Be", 0.5097, 0.4514, 0.8306], ["Be", 0.2007, 0.5512, 0.8408], ["Be", 0.5533, 0.7925, 0.7518], ["O", 0.4502, 0.5771, 0.9053], ["Be", 0.4602, 0.6692, 0.8316], ["O", 0.7205, 0.2184, 0.719], ["O", 0.4921, 0.5696, 0.8154], ["O", 0.6389, 0.3014, 0.6715], ["Be", 0.1152, 0.5834, 0.8924], ["O", 0.8283, 0.0386, 0.9136], ["Be", 0.913, 0.7092, 0.708], ["Be", 0.4938, 0.9668, 0.8928], ["Be", 0.3279, 0.039, 0.789], ["O", 0.1572, 0.3985, 0.8401], ["Be", 0.692, 0.9533, 0.7824], ["Be", 0.0602, 0.6579, 0.945], ["Be", 0.6949, 0.0635, 0.7392], ["O", 0.9821, 0.2371, 0.7157], ["Be", 0.6015, 0.2868, 0.7979], ["Al", 0.1712, 0.6711, 0.6924], ["Al", 0.8261, 0.9858, 0.9505], ["O", 0.6621, 0.8403, 0.9603], ["O", 0.0059, 0.0564, 0.6725], ["Be", 0.9979, 0.3605, 0.8378], ["O", 0.2814, 0.4873, 0.7209], ["O", 0.9537, 0.9933, 0.8727], ["O", 0.3365, 0.0272, 0.8257], ["O", 0.1327, 0.613, 0.7738], ["O", 0.5658, 0.4801, 0.8645], ["O", 0.7427, 0.9899, 0.7126], ["O", 0.8627, 0.2365, 0.853], ["Be", 0.5107, 0.1021, 0.8404], ["O", 0.8782, 0.6365, 0.8436], ["Be", 0.6084, 0.9264, 0.8433], ["O", 0.3008, 0.7437, 0.7223], ["O", 0.9292, 0.4278, 0.7405], ["O", 0.4869, 0.2072, 0.8616], ["O", 0.858, 0.6951, 0.6717], ["O", 0.1023, 0.7737, 0.8136], ["O", 0.0071, 0.4885, 0.6772], ["Be", 0.878, 0.8591, 0.8957], ["O", 0.3234, 0.2362, 0.9581], ["O", 0.5806, 0.5257, 0.7654], ["O", 0.3606, 0.0053, 0.7163], ["Al", 0.4997, 0.3477, 0.7524], ["O", 0.5174, 0.9823, 0.9606], ["O", 0.2348, 0.8271, 0.6698], ["O", 0.4499, 0.2131, 0.7822], ["O", 0.1483, 0.3333, 0.9577], ["O", 0.8359, 0.7016, 0.9572], ["O", 0.5649, 0.7751, 0.8545], ["O", 0.5344, 0.9939, 0.8592], ["O", 0.3356, 0.2895, 0.8266], ["Be", 0.7356, 0.4971, 0.848], ["O", 0.9727, 0.9732, 0.962], ["Al", 0.888, 0.095, 0.6907], ["Be", 0.3887, 0.1464, 0.8915], ["O", 0.8346, 0.1463, 0.9618], ["Be", 0.1882, 0.2855, 0.8302], ["Be", 0.6341, 0.8485, 0.6997], ["Be", 0.8169, 0.1705, 0.9268], ["Al", 0.5774, 0.7478, 0.893], ["Be", 0.1966, 0.1569, 0.7538], ["O", 0.3139, 0.3157, 0.7614], ["Be", 0.2094, 0.8921, 0.8372], ["Be", 0.0813, 0.7946, 0.8971], ["O", 0.6723, 0.7946, 0.6711], ["Be", 0.4839, 0.4642, 0.8941], ["O", 0.6781, 0.7933, 0.7713], ["O", 0.7404, 0.4004, 0.8744], ["O", 0.5233, 0.0205, 0.6724], ["Be", 0.5469, 0.3565, 0.6865], ["O", 0.6814, 0.3708, 0.765], ["Be", 0.0334, 0.5888, 0.7432], ["Be", 0.1748, 0.767, 0.7851], ["O", 0.1384, 0.8169, 0.8657], ["O", 0.0578, 0.1497, 0.8204], ["Be", 0.1923, 0.2314, 0.9418], ["Al", 0.8012, 0.2887, 0.8843], ["O", 0.4174, 0.0412, 0.9097], ["O", 0.6423, 0.4354, 0.8162], ["O", 0.4787, 0.3292, 0.9088], ["O", 0.7301, 0.7503, 0.9079], ["Al", 0.7857, 0.1833, 0.8135], ["O", 0.0203, 0.0792, 0.7592], ["O", 0.0376, 0.6781, 0.717], ["Al", 0.6867, 0.6489, 0.6853], ["O", 0.686, 0.169, 0.9122], ["Al", 0.9264, 0.7442, 0.812], ["O", 0.6279, 0.1833, 0.8152], ["Al", 0.9767, 0.2098, 0.7553], ["Be", 0.3715, 0.9465, 0.6863], ["Be", 0.5791, 0.3491, 0.8785], ["O", 0.0169, 0.8789, 0.9114], ["Al", 0.0718, 0.4126, 0.9363], ["O", 0.7392, 0.6107, 0.7192], ["Al", 0.9091, 0.3407, 0.702], ["O", 0.1017, 0.799, 0.9606], ["Be", 0.9665, 0.11, 0.8972], ["O", 0.944, 0.907, 0.8132], ["O", 0.5746, 0.9408, 0.7579], ["Be", 0.5231, 0.612, 0.7821], ["O", 0.0797, 0.5579, 0.8577], ["O", 0.5342, 0.7313, 0.7191], ["O", 0.2931, 0.8962, 0.7716], ["O", 0.8248, 0.1947, 0.6704]]}, "structure_after_r2scan": {"lattice_angstrom": [[9.567, 5.524, 0.0], [-9.567, 5.524, 0.0], [0.0, 0.0, 44.439]], "sites_fractional": [["Ga", 0.0022, 0.4957, 0.6343], ["Ga", 0.177, 0.835, 0.6311], ["Ga", 0.0013, 0.0039, 0.6323], ["Ga", 0.1742, 0.3313, 0.6316], ["Ga", 0.328, 0.6584, 0.6326], ["Ga", 0.3318, 0.1619, 0.6313], ["Ga", 0.506, 0.4965, 0.6304], ["Ga", 0.6667, 0.8271, 0.6306], ["Ga", 0.5058, 0.0014, 0.6311], ["Ga", 0.6653, 0.3311, 0.6309], ["Ga", 0.8456, 0.671, 0.6314], ["Ga", 0.8351, 0.1721, 0.629], ["N", 0.1635, 0.6613, 0.617], ["N", 0.3399, 0.0008, 0.6164], ["N", 0.1671, 0.1642, 0.616], ["N", 0.3402, 0.4993, 0.6171], ["N", 0.4979, 0.8281, 0.6185], ["N", 0.4985, 0.3281, 0.6163], ["N", 0.6737, 0.6648, 0.6163], ["N", 0.8315, 0.9996, 0.6177], ["N", 0.6685, 0.1675, 0.6156], ["N", 0.8368, 0.498, 0.6185], ["N", 0.01, 0.8407, 0.618], ["N", 0.0074, 0.335, 0.6175], ["Ga", 0.1657, 0.6653, 0.5734], ["Ga", 0.3342, 0.0005, 0.5729], ["Ga", 0.1669, 0.1664, 0.5729], ["Ga", 0.3344, 0.5, 0.5733], ["Ga", 0.4991, 0.8322, 0.5737], ["Ga", 0.4993, 0.3322, 0.5729], ["Ga", 0.6675, 0.6659, 0.5728], ["Ga", 0.8335, 0.9998, 0.5732], ["Ga", 0.6662, 0.1666, 0.5724], ["Ga", 0.8344, 0.4997, 0.5738], ["Ga", 0.0019, 0.8349, 0.5735], ["Ga", 0.0021, 0.3349, 0.5733], ["N", 0.0, 0.5, 0.5585], ["N", 0.1667, 0.8333, 0.5585], ["N", 0.0, 0.0, 0.5585], ["N", 0.1667, 0.3333, 0.5585], ["N", 0.3333, 0.6667, 0.5585], ["N", 0.3333, 0.1667, 0.5585], ["N", 0.5, 0.5, 0.5585], ["N", 0.6667, 0.8333, 0.5585], ["N", 0.5, 0.0, 0.5585], ["N", 0.6667, 0.3333, 0.5585], ["N", 0.8333, 0.6667, 0.5585], ["N", 0.8333, 0.1667, 0.5585], ["Ga", 0.0, 0.5, 0.5145], ["Ga", 0.1667, 0.8333, 0.5145], ["Ga", 0.0, 0.0, 0.5145], ["Ga", 0.1667, 0.3333, 0.5145], ["Ga", 0.3333, 0.6667, 0.5145], ["Ga", 0.3333, 0.1667, 0.5145], ["Ga", 0.5, 0.5, 0.5145], ["Ga", 0.6667, 0.8333, 0.5145], ["Ga", 0.5, 0.0, 0.5145], ["Ga", 0.6667, 0.3333, 0.5145], ["Ga", 0.8333, 0.6667, 0.5145], ["Ga", 0.8333, 0.1667, 0.5145], ["N", 0.1667, 0.6667, 0.5001], ["N", 0.3333, 1.0, 0.5001], ["N", 0.1667, 0.1667, 0.5001], ["N", 0.3333, 0.5, 0.5001], ["N", 0.5, 0.8333, 0.5001], ["N", 0.5, 0.3333, 0.5001], ["N", 0.6667, 0.6667, 0.5001], ["N", 0.8333, 1.0, 0.5001], ["N", 0.6667, 0.1667, 0.5001], ["N", 0.8333, 0.5, 0.5001], ["N", 0.0, 0.8333, 0.5001], ["N", 1.0, 0.3333, 0.5001], ["Ga", 0.1667, 0.6667, 0.456], ["Ga", 0.3333, 1.0, 0.456], ["Ga", 0.1667, 0.1667, 0.456], ["Ga", 0.3333, 0.5, 0.456], ["Ga", 0.5, 0.8333, 0.456], ["Ga", 0.5, 0.3333, 0.456], ["Ga", 0.6667, 0.6667, 0.456], ["Ga", 0.8333, 1.0, 0.456], ["Ga", 0.6667, 0.1667, 0.456], ["Ga", 0.8333, 0.5, 0.456], ["Ga", 0.0, 0.8333, 0.456], ["Ga", 1.0, 0.3333, 0.456], ["N", 0.0, 0.5, 0.4416], ["N", 0.1667, 0.8333, 0.4416], ["N", 0.0, 0.0, 0.4416], ["N", 0.1667, 0.3333, 0.4416], ["N", 0.3333, 0.6667, 0.4416], ["N", 0.3333, 0.1667, 0.4416], ["N", 0.5, 0.5, 0.4416], ["N", 0.6667, 0.8333, 0.4416], ["N", 0.5, 0.0, 0.4416], ["N", 0.6667, 0.3333, 0.4416], ["N", 0.8333, 0.6667, 0.4416], ["N", 0.8333, 0.1667, 0.4416], ["Ga", 0.0, 0.5, 0.3976], ["Ga", 0.1667, 0.8333, 0.3976], ["Ga", 0.0, 0.0, 0.3976], ["Ga", 0.1667, 0.3333, 0.3976], ["Ga", 0.3333, 0.6667, 0.3976], ["Ga", 0.3333, 0.1667, 0.3976], ["Ga", 0.5, 0.5, 0.3976], ["Ga", 0.6667, 0.8333, 0.3976], ["Ga", 0.5, 0.0, 0.3976], ["Ga", 0.6667, 0.3333, 0.3976], ["Ga", 0.8333, 0.6667, 0.3976], ["Ga", 0.8333, 0.1667, 0.3976], ["N", 0.1667, 0.6667, 0.3832], ["N", 0.3333, 1.0, 0.3832], ["N", 0.1667, 0.1667, 0.3832], ["N", 0.3333, 0.5, 0.3832], ["N", 0.5, 0.8333, 0.3832], ["N", 0.5, 0.3333, 0.3832], ["N", 0.6667, 0.6667, 0.3832], ["N", 0.8333, 1.0, 0.3832], ["N", 0.6667, 0.1667, 0.3832], ["N", 0.8333, 0.5, 0.3832], ["N", 0.0, 0.8333, 0.3832], ["N", 1.0, 0.3333, 0.3832], ["H", 0.3333, 1.0, 0.3602], ["H", 0.1667, 0.1667, 0.3602], ["H", 0.3333, 0.5, 0.3602], ["H", 0.5, 0.8333, 0.3602], ["H", 0.6667, 0.6667, 0.3602], ["H", 0.6667, 0.1667, 0.3602], ["H", 0.8333, 0.5, 0.3602], ["H", 0.0, 0.8333, 0.3602], ["H", 1.0, 0.3333, 0.3602], ["Ga", 0.9999, 0.5029, 0.0012], ["Ga", 0.1607, 0.8331, 0.0001], ["Ga", 0.996, 0.9975, 0.0035], ["Ga", 0.164, 0.3352, 0.9998], ["Ga", 0.3353, 0.6677, 0.9976], ["Ga", 0.3295, 0.1768, 0.9976], ["Ga", 0.5058, 0.5044, 0.9972], ["Ga", 0.6604, 0.832, 0.0027], ["Ga", 0.4975, 0.9987, 0.0014], ["Ga", 0.6537, 0.3271, 0.9986], ["Ga", 0.831, 0.6699, 0.9988], ["Ga", 0.8304, 0.1693, 0.0026], ["N", 0.17, 0.6699, 0.014], ["N", 0.3292, 0.0053, 0.012], ["N", 0.1619, 0.1682, 0.0145], ["N", 0.3352, 0.5009, 0.0123], ["N", 0.4945, 0.8317, 0.0157], ["N", 0.4957, 0.3365, 0.0146], ["N", 0.6656, 0.668, 0.0148], ["N", 0.829, 0.0005, 0.0159], ["N", 0.663, 0.1683, 0.015], ["N", 0.8266, 0.4977, 0.012], ["N", 0.996, 0.8312, 0.0162], ["N", 0.9991, 0.3364, 0.015], ["Ga", 0.1685, 0.6676, 0.058], ["Ga", 0.3324, 0.0013, 0.0573], ["Ga", 0.1671, 0.1674, 0.0583], ["Ga", 0.3347, 0.5008, 0.0572], ["Ga", 0.4987, 0.8325, 0.0589], ["Ga", 0.4993, 0.3341, 0.0579], ["Ga", 0.6664, 0.6659, 0.0583], ["Ga", 0.8326, 0.9997, 0.0592], ["Ga", 0.6661, 0.1674, 0.0586], ["Ga", 0.8316, 0.4995, 0.0573], ["Ga", 0.9992, 0.8322, 0.0591], ["Ga", 0.0006, 0.3339, 0.0587], ["N", 0.0, 0.5, 0.0728], ["N", 0.1667, 0.8333, 0.0728], ["N", 0.0, 0.0, 0.0728], ["N", 0.1667, 0.3333, 0.0728], ["N", 0.3333, 0.6667, 0.0728], ["N", 0.3333, 0.1667, 0.0728], ["N", 0.5, 0.5, 0.0728], ["N", 0.6667, 0.8333, 0.0728], ["N", 0.5, 0.0, 0.0728], ["N", 0.6667, 0.3333, 0.0728], ["N", 0.8333, 0.6667, 0.0728], ["N", 0.8333, 0.1667, 0.0728], ["Ga", 0.0, 0.5, 0.1169], ["Ga", 0.1667, 0.8333, 0.1169], ["Ga", 0.0, 0.0, 0.1169], ["Ga", 0.1667, 0.3333, 0.1169], ["Ga", 0.3333, 0.6667, 0.1169], ["Ga", 0.3333, 0.1667, 0.1169], ["Ga", 0.5, 0.5, 0.1169], ["Ga", 0.6667, 0.8333, 0.1169], ["Ga", 0.5, 0.0, 0.1169], ["Ga", 0.6667, 0.3333, 0.1169], ["Ga", 0.8333, 0.6667, 0.1169], ["Ga", 0.8333, 0.1667, 0.1169], ["N", 0.1667, 0.6667, 0.1313], ["N", 0.3333, 1.0, 0.1313], ["N", 0.1667, 0.1667, 0.1313], ["N", 0.3333, 0.5, 0.1313], ["N", 0.5, 0.8333, 0.1313], ["N", 0.5, 0.3333, 0.1313], ["N", 0.6667, 0.6667, 0.1313], ["N", 0.8333, 1.0, 0.1313], ["N", 0.6667, 0.1667, 0.1313], ["N", 0.8333, 0.5, 0.1313], ["N", 0.0, 0.8333, 0.1313], ["N", 1.0, 0.3333, 0.1313], ["Ga", 0.1667, 0.6667, 0.1753], ["Ga", 0.3333, 1.0, 0.1753], ["Ga", 0.1667, 0.1667, 0.1753], ["Ga", 0.3333, 0.5, 0.1753], ["Ga", 0.5, 0.8333, 0.1753], ["Ga", 0.5, 0.3333, 0.1753], ["Ga", 0.6667, 0.6667, 0.1753], ["Ga", 0.8333, 1.0, 0.1753], ["Ga", 0.6667, 0.1667, 0.1753], ["Ga", 0.8333, 0.5, 0.1753], ["Ga", 0.0, 0.8333, 0.1753], ["Ga", 1.0, 0.3333, 0.1753], ["N", 0.0, 0.5, 0.1897], ["N", 0.1667, 0.8333, 0.1897], ["N", 0.0, 0.0, 0.1897], ["N", 0.1667, 0.3333, 0.1897], ["N", 0.3333, 0.6667, 0.1897], ["N", 0.3333, 0.1667, 0.1897], ["N", 0.5, 0.5, 0.1897], ["N", 0.6667, 0.8333, 0.1897], ["N", 0.5, 0.0, 0.1897], ["N", 0.6667, 0.3333, 0.1897], ["N", 0.8333, 0.6667, 0.1897], ["N", 0.8333, 0.1667, 0.1897], ["Ga", 0.0, 0.5, 0.2338], ["Ga", 0.1667, 0.8333, 0.2338], ["Ga", 0.0, 0.0, 0.2338], ["Ga", 0.1667, 0.3333, 0.2338], ["Ga", 0.3333, 0.6667, 0.2338], ["Ga", 0.3333, 0.1667, 0.2338], ["Ga", 0.5, 0.5, 0.2338], ["Ga", 0.6667, 0.8333, 0.2338], ["Ga", 0.5, 0.0, 0.2338], ["Ga", 0.6667, 0.3333, 0.2338], ["Ga", 0.8333, 0.6667, 0.2338], ["Ga", 0.8333, 0.1667, 0.2338], ["N", 0.1667, 0.6667, 0.2482], ["N", 0.3333, 1.0, 0.2482], ["N", 0.1667, 0.1667, 0.2482], ["N", 0.3333, 0.5, 0.2482], ["N", 0.5, 0.8333, 0.2482], ["N", 0.5, 0.3333, 0.2482], ["N", 0.6667, 0.6667, 0.2482], ["N", 0.8333, 1.0, 0.2482], ["N", 0.6667, 0.1667, 0.2482], ["N", 0.8333, 0.5, 0.2482], ["N", 0.0, 0.8333, 0.2482], ["N", 1.0, 0.3333, 0.2482], ["H", 0.3333, 1.0, 0.2711], ["H", 0.1667, 0.1667, 0.2711], ["H", 0.3333, 0.5, 0.2711], ["H", 0.5, 0.8333, 0.2711], ["H", 0.6667, 0.6667, 0.2711], ["H", 0.6667, 0.1667, 0.2711], ["H", 0.8333, 0.5, 0.2711], ["H", 0.0, 0.8333, 0.2711], ["H", 1.0, 0.3333, 0.2711], ["Be", 0.3334, 0.8888, 0.7391], ["O", 0.1142, 0.3705, 0.769], ["O", 0.2024, 0.3233, 0.6725], ["Be", 0.5115, 0.8434, 0.9471], ["O", 0.1978, 0.5357, 0.9118], ["O", 0.404, 0.6473, 0.7671], ["O", 0.2735, 0.6017, 0.6719], ["Be", 0.7642, 0.3355, 0.7451], ["Be", 0.0361, 0.6736, 0.8493], ["Be", 0.6424, 0.1722, 0.6861], ["O", 0.8392, 0.655, 0.7801], ["Be", 0.2562, 0.4656, 0.6881], ["O", 0.9332, 0.3646, 0.8065], ["Be", 0.033, 0.4433, 0.7803], ["O", 0.5489, 0.491, 0.6713], ["Be", 0.3457, 0.604, 0.9257], ["O", 0.2038, 0.0789, 0.7842], ["Be", 0.9629, 0.0153, 0.8382], ["Be", 0.3711, 0.6507, 0.7281], ["O", 0.9236, 0.8413, 0.7299], ["Be", 0.9851, 0.8412, 0.9482], ["Al", 0.5447, 0.1237, 0.9375], ["O", 0.1063, 0.1635, 0.9129], ["Be", 0.3248, 0.2375, 0.7935], ["Be", 0.7001, 0.5088, 0.7844], ["Be", 0.052, 0.0467, 0.795], ["O", 0.9348, 0.3151, 0.9114], ["Be", 0.6938, 0.6571, 0.9417], ["O", 0.5615, 0.5126, 0.9567], ["O", 0.2438, 0.1007, 0.8755], ["O", 0.4672, 0.2882, 0.716], ["O", 0.0528, 0.6583, 0.9111], ["O", 0.5762, 0.2695, 0.9597], ["Be", 0.2917, 0.6448, 0.7874], ["O", 0.7119, 0.9955, 0.8175], ["Be", 0.3359, 0.1604, 0.8465], ["Be", 0.2532, 0.4145, 0.7515], ["O", 0.3178, 0.6657, 0.8218], ["Be", 0.1731, 0.1681, 0.684], ["O", 0.5133, 0.8513, 0.9108], ["Be", 0.1111, 0.0447, 0.8934], ["Al", 0.7666, 0.7181, 0.7521], ["Be", 0.4865, 0.3438, 0.9452], ["O", 0.3795, 0.6885, 0.9566], ["O", 0.1799, 0.1088, 0.72], ["O", 0.2965, 0.1414, 0.6717], ["O", 0.8059, 0.1366, 0.77], ["Be", 0.3351, 0.1307, 0.7076], ["Be", 0.0318, 0.9897, 0.7327], ["O", 0.0291, 0.5175, 0.96], ["Be", 0.5092, 0.4532, 0.8309], ["Be", 0.2006, 0.5531, 0.8414], ["Be", 0.5527, 0.7946, 0.7524], ["O", 0.4489, 0.5781, 0.9056], ["Be", 0.4602, 0.6712, 0.832], ["O", 0.7189, 0.2196, 0.7196], ["O", 0.4924, 0.572, 0.8158], ["O", 0.6378, 0.3034, 0.6721], ["Be", 0.1128, 0.5839, 0.8926], ["O", 0.8266, 0.0397, 0.9138], ["Be", 0.9113, 0.7106, 0.7085], ["Be", 0.4895, 0.965, 0.893], ["Be", 0.3268, 0.0399, 0.7894], ["O", 0.1566, 0.4001, 0.8408], ["Be", 0.6912, 0.955, 0.783], ["Be", 0.0612, 0.6596, 0.9451], ["Be", 0.694, 0.065, 0.7398], ["O", 0.9805, 0.2387, 0.7162], ["Be", 0.6009, 0.2883, 0.7985], ["Al", 0.1692, 0.6725, 0.6928], ["Al", 0.8244, 0.9862, 0.9506], ["O", 0.6605, 0.8415, 0.9605], ["O", 0.0042, 0.0583, 0.6729], ["Be", 0.9969, 0.3614, 0.8385], ["O", 0.2801, 0.4889, 0.7214], ["O", 0.9511, 0.993, 0.8728], ["O", 0.3351, 0.0284, 0.8262], ["O", 0.1314, 0.6148, 0.7744], ["O", 0.5647, 0.4818, 0.8649], ["O", 0.7417, 0.992, 0.7131], ["O", 0.8615, 0.2378, 0.8535], ["Be", 0.5097, 0.1028, 0.8408], ["O", 0.8778, 0.6392, 0.8443], ["Be", 0.6085, 0.9285, 0.8439], ["O", 0.2984, 0.7444, 0.7228], ["O", 0.9281, 0.4294, 0.741], ["O", 0.4855, 0.2081, 0.862], ["O", 0.8568, 0.6969, 0.6721], ["O", 0.1012, 0.7753, 0.814], ["O", 0.0055, 0.4896, 0.6775], ["Be", 0.8766, 0.8575, 0.8954], ["O", 0.3212, 0.236, 0.9582], ["O", 0.5798, 0.527, 0.7659], ["O", 0.3586, 0.0063, 0.7167], ["Al", 0.499, 0.3491, 0.7528], ["O", 0.5158, 0.9823, 0.9608], ["O", 0.2332, 0.8283, 0.6701], ["O", 0.4491, 0.2144, 0.7827], ["O", 0.1467, 0.3336, 0.9577], ["O", 0.8353, 0.7017, 0.9575], ["O", 0.5651, 0.777, 0.8549], ["O", 0.5327, 0.9944, 0.8597], ["O", 0.3348, 0.2911, 0.827], ["Be", 0.7355, 0.4995, 0.8485], ["O", 0.9705, 0.9729, 0.9621], ["Al", 0.8866, 0.0971, 0.6912], ["Be", 0.3869, 0.1465, 0.8918], ["O", 0.8332, 0.1467, 0.9619], ["Be", 0.1873, 0.2872, 0.8308], ["Be", 0.633, 0.8504, 0.7002], ["Be", 0.8153, 0.1715, 0.927], ["Al", 0.5766, 0.7487, 0.8933], ["Be", 0.196, 0.1588, 0.7542], ["O", 0.3132, 0.3174, 0.7619], ["Be", 0.2088, 0.8931, 0.8377], ["Be", 0.0818, 0.7963, 0.8975], ["O", 0.6709, 0.7959, 0.6716], ["Be", 0.4826, 0.4652, 0.8944], ["O", 0.6771, 0.7949, 0.7717], ["O", 0.7388, 0.4021, 0.8749], ["O", 0.5215, 0.022, 0.6729], ["Be", 0.5454, 0.3582, 0.687], ["O", 0.6805, 0.3718, 0.7656], ["Be", 0.0308, 0.5907, 0.7439], ["Be", 0.1731, 0.7685, 0.7855], ["O", 0.1389, 0.8179, 0.8662], ["O", 0.0568, 0.1517, 0.8208], ["Be", 0.1908, 0.232, 0.9417], ["Al", 0.7989, 0.29, 0.8846], ["O", 0.4148, 0.0409, 0.91], ["O", 0.6419, 0.4372, 0.8167], ["O", 0.4772, 0.3298, 0.9091], ["O", 0.7291, 0.7511, 0.9083], ["Al", 0.7849, 0.1851, 0.8141], ["O", 0.0199, 0.0816, 0.7596], ["O", 0.0353, 0.6789, 0.7175], ["Al", 0.6854, 0.6502, 0.6858], ["O", 0.6842, 0.1699, 0.9125], ["Al", 0.925, 0.7453, 0.8123], ["O", 0.627, 0.1846, 0.8157], ["Al", 0.9759, 0.212, 0.7558], ["Be", 0.3695, 0.9478, 0.6866], ["Be", 0.5775, 0.3502, 0.8787], ["O", 0.0154, 0.8793, 0.9115], ["Al", 0.0705, 0.4132, 0.9363], ["O", 0.7377, 0.6119, 0.7197], ["Al", 0.9076, 0.3425, 0.7025], ["O", 0.1013, 0.8005, 0.9606], ["Be", 0.9641, 0.1102, 0.8971], ["O", 0.9437, 0.9084, 0.8134], ["O", 0.5738, 0.9425, 0.7585], ["Be", 0.5224, 0.6132, 0.7825], ["O", 0.0791, 0.56, 0.8579], ["O", 0.533, 0.7332, 0.7196], ["O", 0.2923, 0.8972, 0.7721], ["O", 0.8233, 0.1965, 0.6708]]}, "definitions": "The barrier for holes is the channel's valence edge less the insulator's, and that for electrons is the insulator's conduction edge less the channel's. By our own rule, the glass's valence edge passes over one filled level for every 20 anions, which in oxides usually puts it 0.2 to 0.7 eV under the highest, and with nitrogen can put it further. Its conduction edge passes over up to as many empty levels that are spread over fewer than ten atoms.", "run_times": ["r²SCAN and HSE06 on the channel's crystal (4 atoms): 11 s on 16 vCPUs (Intel Xeon).", "melt, quench and vibrations of the glass with PET-MAD, 6 runs (147 atoms): 2,526 to 6,368 s each on 4 vCPUs (AMD EPYC).", "r²SCAN relaxation of the glass in the DFT code, 6 runs (147 atoms): 114 to 233 s each on 16 vCPUs (AMD EPYC).", "levels of the glass in the DFT code, once with HSE06 and twice with dielectric-dependent PBE0, 6 runs (147 atoms): 139 to 283 s each on 16 vCPUs (AMD EPYC, Intel Xeon).", "melt and quench of the insulator on the channel with PET-MAD, 10 runs (324 atoms): 936 to 5,584 s each on 16 vCPUs (AMD EPYC, Intel Xeon).", "r²SCAN relaxation of the stack in the DFT code, 10 runs (414 atoms): 238 to 607 s each on 16 vCPUs (AMD EPYC, Intel Xeon)."]}